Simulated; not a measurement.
{"formula": "YAg(SO4)2", "space_group": "R-3", "property": "Bader charges", "method": {"name": "r²SCAN, with Bader's analysis of the density", "program": "our DFT code", "known_error": "In our tests on over 100 crystals, our DFT code's and VASP's mean charges of an element differed by 0.01 e in the median, and by about 0.3 e at most, in perchlorates, where our DFT code's match a calculation with all the electrons."}, "notes": ["A Bader charge is not an oxidation state: in a salt it's usually smaller, and in an alloy it also counts how the atoms share the space.", "Our own script averages the atoms' charges, and gives any maximum of the density on a bond between two like atoms of a non-metal or metalloid to those atoms.", "The remaining notes are on the crystal's structure and ground state.", "r²SCAN puts Cu's and Ag's filled d levels too high, so such a compound's gap is typically 0.8 to 1.5 eV too narrow, and can close."], "values": {"mean_charges_e": {"Ag": 0.81, "Y": 2.39, "S": 4.08, "O": -1.42}, "mean_basin_volumes_Å3": {"Ag": 19.6, "Y": 12.6, "S": 3.4, "O": 14.5}}, "structure": {"cell": {"a": 4.992, "c": 21.536}, "sites": [["Ag", "3a", 0, 0, 0], ["Y", "3b", 0, 0, 0.5], ["S", "6c", 0, 0, 0.2542], ["O", "6c", 0, 0, 0.3213], ["O", "18f", -0.0016, 0.2783, 0.2292]], "relaxed_in": "r²SCAN", "starting_structure": "a calculated one from the Alexandria database"}, "ground_state": {"method": "r²SCAN", "program": "our DFT code", "energy_above_hull_meV_per_atom": 51, "magnetic_order": "none"}, "notes_on_the_results": {"notes": ["The remaining notes are on the crystal's structure and ground state.", "The crystal lies 51 meV per atom above another structure of this formula, one built by analogy with a form of NaErS₂O₈, in space group P2_1/m."]}, "run_times": {"this_property": ["Our DFT code, r²SCAN single point with Bader charges (12 atoms, 256 k-points): 14 s on 4 vCPUs (AMD EPYC)."]}}